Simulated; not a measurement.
{"property": "binding energies and charge levels of a defect pair", "host": "germanium", "formula": "Ge", "space_group": "Fd-3m", "defect": "B on a site of Ge next to N on a site of Ge", "symbol": "B_Ge–N_Ge", "method": "The defects' values and the gaps are calculated by DFT, and not measured. The main ones are the hybrid HSE06's, with r²SCAN's beside them where those were obtained. The program is the DFT code, a plane-wave PAW code, at 420 eV, with one mean-value k-point in each supercell. In every functional the cell is held at r²SCAN's lattice, and the host's sites and the distances between them are r²SCAN's. At each charge r²SCAN relaxed many starts in the small cell (sites, bonds made or broken, spins and random moves), and the best of those in the main cell. HSE06 then relaxed the best few at the charges that might be stable, with further starts where a carrier might settle on one atom. In the main cell the lowest states' energies add r²SCAN's change from that k-point to a 2×2×2 mesh. Charged cells have Kumagai and Oba's correction (Phys. Rev. B 89, 195205), by our own code, with the static permittivity. Band edges are the perfect crystal's in the same functional, a hybrid's from a coarse mesh plus r²SCAN's change to a fine one, and they aren't shifted to the measured gap. As a check of the size, r²SCAN's lowest structures were relaxed again in the large cell. There is no spin–orbit coupling, dispersion term or vibrational energy. Each run's spin is collinear and fixed. Open shells with no net spin were tried only on dangling bonds in a covalent crystal, or where some moments had turned over by themselves. Holes on separate anions were mostly tried only with parallel spins, so their net spin is undecided.", "known_error": "Against 60 measured levels of pairs, most of them in Si and none a deep one in an oxide, this method's HSE06 missed by 0.09 eV on average and by at most 0.42, so close levels or spins may be in the wrong order, and 14 of the 60 came out metastable or at or beyond a band's edge. Against 18 measured binding energies HSE06 missed by 0.21 eV on average and by at most 0.74, nearly always binding too strongly. Other functionals' values weren't checked against measurements. Levels in wide-gap oxides and nitrides are probably less sure, since they move with the share of exact exchange. The large cell moved about 95% of r²SCAN's levels and bindings by 0.09 eV or less, though it tends to move a layered host's further. Searching 61 defects again, with three times the random moves, found a lower state in HSE06 for 5 of them, by 0.2 to 0.5 eV, and at 7 of 183 stable charges.", "definitions": "The two parts are nearest neighbours of their kinds of site, and an interstitial lies beside its partner or on an atom beside it. A binding energy is the separate parts' energy less the pair's, so it's positive where they attract. At a fixed charge the parts share it in the cheapest way that their counted states allow, which may leave a hole (h⁺) or an electron (e⁻) to the crystal. At a given Fermi level each has its own stable charge, and electrons come and go at that level. A neutral defect is the lowest of its neutral state and its charged ones with their carriers given to the crystal, at the band's edge or self-trapped. Each charge has the lowest sites, shape and spin that were found for it, so a level may join states on unlike sites. Levels are thermodynamic. Stable charges, structures and unlabelled values are HSE06's. A level at or just beyond an edge is of a localised state, and may lie inside the real gap, above all where HSE06's is too narrow. Another functional's values are for the same charges, from its own valence band, and may lie outside its own gap. They're left out where no such state was obtained in it, or its lowest isn't counted. A state isn't counted if a carrier has over 30% of its weight spread on the far half of the atoms, so shallow, hydrogen-like levels are missing, and such a donor or acceptor shows as charged across the gap. Nor is one in which the host breaks down at an extreme charge, by joining its anions with more holes than the parts bring or by further atoms leaving their sites, though most that have a milder charge's shape do count, as do most pairs with v_O at +2. Such states weren't searched in full. A state's energy is its cell's less the perfect cell's, with its electrons exchanged at the valence band's top and no reservoir for its atoms. Its nearest atoms are in Å from its middle. An atom's moment is the spin in its share of the cell, which can be a neighbour's dangling bond's. A small v is a vacancy.", "notes_with_values_in_HSE06_unless_they_name_another_method": [], "band_gap_eV": {"HSE06": 0.75, "r2SCAN": 0.35}, "binding_energies": {"at_fixed_charge": [{"reaction": "B_Ge(-1) + N_Ge(+1) → B_Ge–N_Ge(0)", "binding_eV": {"HSE06": 0.07, "r2SCAN": 0.1, "r2SCAN_in_the_large_cell": 0.06}}, {"reaction": "B_Ge(-1) + N_Ge(0) → B_Ge–N_Ge(-1)", "binding_eV": {"HSE06": -0.21, "r2SCAN": -0.18, "r2SCAN_in_the_large_cell": -0.17}}, {"reaction": "B_Ge(-1) + N_Ge(-1) + e⁻ → B_Ge–N_Ge(-3)", "binding_eV": {"HSE06": -0.44}}, {"reaction": "B_Ge(-1) + N_Ge(-1) + 2 e⁻ → B_Ge–N_Ge(-4)", "binding_eV": {"HSE06": -0.41}}], "by_fermi_level_in_HSE06": [{"fermi_level": "the valence band's top", "reaction": "B_Ge(-1) + N_Ge(+1) → B_Ge–N_Ge(0)", "binding_eV": {"HSE06": 0.07}}, {"fermi_level": "mid-gap", "reaction": "B_Ge(-1) + N_Ge(0) → B_Ge–N_Ge(0) + e⁻", "binding_eV": {"HSE06": 0.0}}, {"fermi_level": "the conduction band's bottom", "reaction": "B_Ge(-1) + N_Ge(-1) + 2 e⁻ → B_Ge–N_Ge(-4)", "binding_eV": {"HSE06": -0.41}}], "between_neutral_defects_in_HSE06": {"binding_eV": {"HSE06": 0.37}, "with_their_carriers_in_the_crystal": ["B_Ge(-1)"]}, "further_apart_in_r2SCAN": {"charge": 0, "about": "Some pairings beyond nearest neighbours, on the nearest pair's kinds of site, each relaxed once at its spin, with no search. A negative energy means that it's bound more strongly.", "pairings": [{"sites_apart_Å": 4.01, "energy_above_the_nearest_pair_eV": {"r2SCAN": -0.04}}, {"sites_apart_Å": 4.71, "energy_above_the_nearest_pair_eV": {"r2SCAN": -0.14}}, {"sites_apart_Å": 5.68, "energy_above_the_nearest_pair_eV": {"r2SCAN": -0.04}}]}}, "stable_charges_in_HSE06": [0, -1, -3, -4], "charge_transition_levels": [{"transition": "(0/-1)", "above_valence_band_eV": {"HSE06": 0.59, "r2SCAN": 0.35, "r2SCAN_in_the_large_cell": 0.36}, "below_conduction_band_in_HSE06_eV": 0.16}, {"transition": "(-1/-3)", "above_valence_band_eV": {"HSE06": 0.68, "r2SCAN": 0.43, "r2SCAN_in_the_large_cell": 0.42}, "below_conduction_band_in_HSE06_eV": 0.07}, {"transition": "(-3/-4)", "above_valence_band_eV": {"HSE06": 0.72, "r2SCAN": 0.58, "r2SCAN_in_the_large_cell": 0.6}, "below_conduction_band_in_HSE06_eV": 0.03}], "levels_of_metastable_charges_between": [{"transition": "(-2/-3)", "above_valence_band_eV": {"HSE06": 0.53, "r2SCAN": 0.74}, "below_conduction_band_in_HSE06_eV": 0.22}], "parts_alone": {"B_Ge": {"stable_charges_in_HSE06": [-1], "charge_transition_levels": []}, "N_Ge": {"stable_charges_in_HSE06": [1, 0, -1], "charge_transition_levels": [{"transition": "(+1/0)", "above_valence_band_eV": {"HSE06": 0.31, "r2SCAN": 0.06, "r2SCAN_in_the_large_cell": 0.13}, "below_conduction_band_in_HSE06_eV": 0.44}, {"transition": "(0/-1)", "above_valence_band_eV": {"HSE06": 0.38, "r2SCAN": 0.24, "r2SCAN_in_the_large_cell": 0.22}, "below_conduction_band_in_HSE06_eV": 0.37}]}}, "states": [{"method": "HSE06, with r²SCAN's change to the finer mesh in its energy", "charge": 2, "stable_for_fermi_levels_eV": null, "net_spin_μB": 0, "structure": "One N lies 0.82 Å from a 4-fold site of Ge, with 1 B at 1.30 Å and 2 Ge at 2.03 Å. One B lies 0.76 Å from a 4-fold site of Ge, with 1 N at 1.30 Å and 1 Ge at 2.01 Å. A 4-fold site of Ge is empty, 3.00 Å from the N and 2.95 Å from the B. Those two atoms are 1.30 Å apart.", "energy_eV": {"HSE06": 8056.246}, "of_which_Kumagai_Oba_correction_eV": 0.045}, {"method": "HSE06, with r²SCAN's change to the finer mesh in its energy", "charge": 1, "stable_for_fermi_levels_eV": null, "net_spin_μB": 1, "structure": "One N lies 0.82 Å from a 4-fold site of Ge, with 1 B at 1.30 Å and 2 Ge at 2.03 to 2.04 Å. One B lies 0.75 Å from a 4-fold site of Ge, with 1 N at 1.30 Å and 1 Ge at 2.00 Å. A 4-fold site of Ge is empty, 3.00 Å from the N and 2.94 Å from the B. Those two atoms are 1.30 Å apart. Its largest moments, in μB, are 0.33 on Ge.", "energy_eV": {"HSE06": 8056.064}, "of_which_Kumagai_Oba_correction_eV": -0.027}, {"method": "HSE06, with r²SCAN's change to the finer mesh in its energy", "charge": 0, "stable_for_fermi_levels_eV": [0.0, 0.59], "net_spin_μB": 0, "structure": "One B lies 0.61 Å from a 4-fold site of Ge, with 3 Ge at 2.08 Å. One N lies 0.51 Å from a 4-fold site of Ge, with 3 Ge at 1.95 Å. Those two atoms are 3.57 Å apart.", "energy_eV": {"HSE06": 8055.412}, "of_which_Kumagai_Oba_correction_eV": 0, "nearest_atoms": ["B 1.03 -1.03 1.03", "N -1.03 1.03 -1.03", "Ge -2.01 -0.34 -2.01", "Ge -2.01 2.01 0.34", "Ge 0.34 2.01 -2.01", "Ge 2.00 0.53 2.01", "Ge 2.00 -2.01 -0.53", "Ge -0.53 -2.01 2.01"], "next_state_found": {"method": "HSE06", "higher_by_eV": {"HSE06": 0.56}, "net_spin_μB": 2, "structure": "One N lies 0.82 Å from a 4-fold site of Ge, with 1 B at 1.30 Å and 2 Ge at 2.03 Å. One B lies 0.75 Å from a 4-fold site of Ge, with 1 N at 1.30 Å and 1 Ge at 2.00 Å. A 4-fold site of Ge is empty, 3.00 Å from the N and 2.93 Å from the B. Those two atoms are 1.30 Å apart. Its largest moments, in μB, are 0.27 on Ge, 0.26 on Ge and 0.26 on Ge."}}, {"method": "HSE06, with r²SCAN's change to the finer mesh in its energy", "charge": -1, "stable_for_fermi_levels_eV": [0.59, 0.68], "net_spin_μB": 1, "structure": "One B lies 0.56 Å from a 4-fold site of Ge, with 3 Ge at 2.06 Å. One N lies 0.59 Å from a 4-fold site of Ge, with 3 Ge at 1.94 Å. Those two atoms are 3.61 Å apart. Its largest moments, in μB, are 0.52 on B.", "energy_eV": {"HSE06": 8056.0}, "of_which_Kumagai_Oba_correction_eV": 0.143, "nearest_atoms": ["B 1.04 1.04 -1.04", "N -1.04 -1.04 1.04", "Ge -1.98 0.37 1.98", "Ge -1.98 -1.98 -0.37", "Ge 0.37 -1.98 1.98", "Ge 2.03 2.03 0.47", "Ge -0.47 2.03 -2.03", "Ge 2.03 -0.47 -2.02"], "next_state_found": {"method": "HSE06, with r²SCAN's change to the finer mesh in its energy", "higher_by_eV": {"HSE06": 0.28}, "net_spin_μB": 1, "structure": "One B lies 0.74 Å from a 4-fold site of Ge, with 1 N at 1.30 Å and 1 Ge at 2.01 Å. One N lies 0.81 Å from a 4-fold site of Ge, with 1 B at 1.30 Å and 2 Ge at 2.03 to 2.04 Å. A 4-fold site of Ge is empty, 2.91 Å from the B and 3.00 Å from the N. Those two atoms are 1.30 Å apart. Its largest moments, in μB, are 0.19 on Ge and 0.15 on Ge."}}, {"method": "HSE06, with r²SCAN's change to the finer mesh in its energy", "charge": -2, "stable_for_fermi_levels_eV": null, "net_spin_μB": 2, "structure": "One B lies 0.44 Å from a 4-fold site of Ge, with 1 N at 1.32 Å and 2 Ge at 2.11 to 2.12 Å. One N lies 0.96 Å from a 4-fold site of Ge, with 1 B at 1.32 Å and 1 Ge at 1.77 Å. A 4-fold site of Ge is empty, 2.79 Å from the B and 2.61 Å from the N. Those two atoms are 1.32 Å apart. Its largest moments, in μB, are 0.28 on Ge, 0.26 on Ge and 0.26 on Ge.", "energy_eV": {"HSE06": 8056.821}, "of_which_Kumagai_Oba_correction_eV": 0.449}, {"method": "HSE06, with r²SCAN's change to the finer mesh in its energy", "charge": -3, "stable_for_fermi_levels_eV": [0.68, 0.72], "net_spin_μB": 1, "structure": "One N lies between the sites, with 1 B at 1.32 Å and 1 Ge at 1.79 Å. One B lies 0.45 Å from a 4-fold site of Ge, with 1 N at 1.32 Å and 2 Ge at 2.10 to 2.13 Å. A 4-fold site of Ge is empty, 2.69 Å from the N and 2.80 Å from the B. Those two atoms are 1.32 Å apart. Its largest moments, in μB, are 0.23 on Ge and 0.10 on Ge.", "energy_eV": {"HSE06": 8057.351}, "of_which_Kumagai_Oba_correction_eV": 0.84, "nearest_atoms": ["N -0.57 0.88 -0.18", "B -0.43 0.33 1.02", "Ge -1.88 1.72 -1.05", "Ge 2.06 -0.10 -2.02", "Ge 2.12 -2.40 0.33", "Ge -0.14 -2.40 -2.06", "Ge 0.99 1.45 2.08", "Ge -1.68 -1.11 1.98", "Ge -0.43 3.12 -2.40"], "next_state_found": {"method": "HSE06", "higher_by_eV": {"HSE06": 0.29}, "net_spin_μB": 1, "structure": "One N lies between the sites, with 1 B at 1.35 Å and 1 Ge at 1.82 Å. One B lies 0.90 Å from a 4-fold site of Ge, with 1 N at 1.35 Å and 2 Ge at 2.14 to 2.15 Å. A 4-fold site of Ge is empty, 1.19 Å from the N and 2.20 Å from the B. Those two atoms are 1.35 Å apart. Its largest moments, in μB, are 0.17 on Ge, 0.13 on Ge and 0.11 on N."}}, {"method": "HSE06, with r²SCAN's change to the finer mesh in its energy", "charge": -4, "stable_for_fermi_levels_eV": [0.72, 0.75], "net_spin_μB": 0, "structure": "One N lies between the sites, with 1 B at 1.32 Å and 1 Ge at 1.79 Å. One B lies 0.46 Å from a 4-fold site of Ge, with 1 N at 1.32 Å and 2 Ge at 2.10 to 2.13 Å. A 4-fold site of Ge is empty, 2.74 Å from the N and 2.81 Å from the B. Those two atoms are 1.32 Å apart.", "energy_eV": {"HSE06": 8058.072}, "of_which_Kumagai_Oba_correction_eV": 1.343, "nearest_atoms": ["N -0.91 -0.16 -0.57", "B -0.31 1.01 -0.43", "Ge -1.69 -1.07 -1.89", "Ge 0.14 -1.97 2.08", "Ge 2.32 -2.04 -0.13", "Ge 2.31 0.32 2.17", "Ge -1.42 2.07 1.01", "Ge 1.13 1.95 -1.67", "Ge -3.09 -2.42 -0.43"], "next_state_found": {"method": "HSE06", "higher_by_eV": {"HSE06": 0.4}, "net_spin_μB": 0, "structure": "One B lies 0.95 Å from a 4-fold site of Ge, with 1 N at 1.33 Å and 2 Ge at 2.14 to 2.15 Å. One N lies between the sites, with 1 B at 1.33 Å and 1 Ge at 1.80 Å. A 4-fold site of Ge is empty, 2.25 Å from the B and 1.35 Å from the N. Those two atoms are 1.33 Å apart."}}], "search": {"charges_tried": [-6, -5, -4, -3, -2, -1, 0, 1, 2, 3, 4], "r2SCAN_relaxations_in_the_small_cell": 631, "r2SCAN_relaxations_in_the_main_cell": 51, "HSE06_relaxations": 26}, "host_crystal": {"lattice": "relaxed in r²SCAN", "primitive_cell_Å": ["0.0000 2.8377 -2.8377", "-2.8373 -2.8377 0.0000", "0.0000 2.8377 2.8377"], "atoms_Å": ["Ge -2.1280 0.7094 -2.1283", "Ge -0.7093 2.1283 2.1283"], "static_permittivity_in_r2SCAN_xx_yy_zz": [17.6, 17.6, 17.6], "supercells": {"small": {"atoms": 64, "nearest_image_Å": 11.3}, "main": {"atoms": 216, "nearest_image_Å": 17.0, "matrix": [[3, 6, 3], [3, 0, 3], [3, 0, -3]], "k_point": [0.23, -0.23, -0.25]}, "large": {"atoms": 440, "nearest_image_Å": 23.7}}}, "run_times": ["search of many r²SCAN relaxations, four at a time, in the small cell, 15 runs (64 atoms): 558 to 2,989 s each on 16 vCPUs (AMD EPYC).", "r²SCAN relaxation, in the main cell: 79 s on 32 vCPUs (AMD EPYC).", "r²SCAN relaxation, in the main cell, 54 runs: 7 to 24 s each on one H100.", "HSE06 band edges, in the primitive cell (2 atoms): 10 s on 32 vCPUs (AMD EPYC).", "r²SCAN band edges, in the primitive cell, 2 runs (2 atoms): 6 to 20 s each on 32 vCPUs (AMD EPYC).", "HSE06 relaxation, in the main cell, 27 runs: 16 to 95 s each on one H100.", "r²SCAN single point, in the main cell on 2×2×2 k-points: 239 s on 32 vCPUs (AMD EPYC).", "r²SCAN single point, in the main cell on 2×2×2 k-points, 31 runs: 10 to 30 s each on one H100.", "r²SCAN single point, in the main cell, 12 runs: 5 to 8 s each on one H100.", "r²SCAN relaxation, in the large cell, 5 runs: 14 to 108 s each on one H100."]}